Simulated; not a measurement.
{"subject": "A step of wet etching: the Si–C bond of Si(OH)₃–C≡CH, attacked in water by F⁻, with 3 further water molecules", "context": "The cluster is a free molecule that stands for one site of a low-k film, as made or after a plasma, with no lattice to hold it. The etchant is met in ammonium fluoride and buffered HF. Clusters and etchants are crossed systematically, so this needn't be a workable etch, and one step's rate isn't a film's etch rate.", "cluster_smiles": "C#[C:2][Si:1](O)(O)O", "etchant_smiles": "[F-:3]", "numbered_atoms": "1 is the centre, 2 leaves it, and 3 or an atom like it attacks. Protons on N, O, S and halogens are free to move, so the names are of the starting forms.", "total_charge": -1, "method": {"search": "A learned potential (OrbMol-v2), with a correction for the solvent that we fitted to DFT, searched at random for the complexes, intermediates and saddles, with protons passing directly or by way of the other molecules. It kept only paths on which the named etchant breaks the named bond, though a water may bind the centre too, and which leave the cluster's other bonds whole. So an attack by another of the molecules, on another bond or on a capping group may be faster. Most of that search ran on a quicker network that we taught to copy the potential, which then refined the lowest. All structures are closed shells, so no path by way of radicals, or of the solid's own electrons and holes, was searched.", "structures_and_vibrations": "B3LYP-D4 in PySCF, in a C-PCM continuum of water with SMD's radii (but at least 2 Å for metals), then converged the lowest candidates, followed each saddle downhill to both its ends by relaxations in short steps, and gave the vibrations, by differences of its forces. Its basis is def2-SVP on H to F, and def2-TZVP on heavier atoms without the main groups' f functions, with diffuse functions on N, chalcogens and halogens. Every structure, vibration and energy here is from DFT or beyond. ", "energies": "Final energies are single points by PySCF, in the def2-TZVPD basis with density fitting, in SMD's continuum of water at 25 °C, with SMD18's radii for Br and I and at least 2 Å for each metal. Elements past Kr have def2's scalar-relativistic core potentials, and there is no other relativity, no spin–orbit coupling and no counterpoise correction. The second continuum is C-PCM, with 1.2 times the van der Waals radii (1.32 Å for H, and at least 2.4 Å for metals) and no surface tensions. The values in a vacuum are on the same structures. There most ions with two or more negative charges don't bind their last electrons, which only the basis holds in. CCSD(T) is a composite estimate of its basis limit in a vacuum, with ωB97M-V's solvation energy added: Hartree–Fock in quadruple zeta, MP2's correlation extrapolated from triple and quadruple zeta (both by PySCF), and Psi4's DLPNO-CCSD(T) less its local MP2 in triple zeta, with its normal cut-offs, but for a tight one on pairs and looser ones on triples. The bases are jun-cc-pV(n+d)Z for H, B to F and Al to Cl, cc-pwCVnZ for the d block, and aug-cc-pwCVnZ less its highest diffuse shell for the heavier p block, with core potentials from Cu on. The d block's outer cores and the heavier p block's d shells are correlated, and other cores are frozen. On 14 small reactions of ours, the local approximation was 0.014 eV (0.6% of their mean size) from canonical CCSD(T) on average, and at most 0.04 eV (3%), and bound every complex a little too weakly.", "charges_and_bond_orders": "Charges, Wiberg's bond orders (both in intrinsic atomic orbitals) and frontier levels are ωB97M-V's in SMD. Atoms are numbered by their lines in that point's own structure, and angles are in degrees.", "free_energies": "A free energy adds to each method's energy the zero-point and thermal terms of a rigid rotor and harmonic oscillator, with Grimme's free-rotor entropy for soft modes, at 1 mol/L. Each state is the lowest arrangement that was found for it, with no symmetry number or entropy of conformers, so values are for one bond. Changes of conformer and of hydrogen bonds, the moves of protons away from an intermediate's centre or within the reactants' and products' complexes, and a metal's uptake of water are all taken to be fast.", "barriers_and_rates": "The barrier is the largest rise in free energy along the path, from the separate reactants, their complex, or any intermediate that is reached before that rise's top. B3LYP-D4, with estimated thermal terms, judges which minima off the path are so reached. But where such a minimum seemed deep enough to raise the barrier, and its way in lay within about 30 kJ/mol of that top, ωB97M-V at 25 °C settles it for all methods. Every method's barrier is along the path that is lowest by ωB97M-V, which needn't be its own lowest. Rates are Eyring's, with no tunnelling or recrossing. The continuum is that of pure water at 25 °C at every temperature, which is a rough stand-in for a hot or concentrated bath, and its own entropy is counted in the energy. Bringing molecules together costs a gas's entropy here, so a barrier from the separate reactants probably grows too fast with temperature, by roughly 15 kJ/mol in 100 K, and these rates give no reliable activation energy."}, "known_errors": "These calculations missed their check against measurements, in every method. On 31 measured rates of molecules in water, ωB97M-V's barriers are 13 kJ/mol (17%) off on average, which is over a hundredfold in rate. It orders 49 of 53 clearly different pairs of molecules' rates rightly, but its differences are about as far off as the measured ones are large. Against 19 etch rates of Si, Ge and their compounds, each taken as one site's barrier, it's 27 kJ/mol (30%) off, and orders only 16 of 21 clear pairs rightly, so it doesn't predict selectivities. Its 22 activation energies are 30 kJ/mol (51%) too low on average. No molecule tested an oxidation, fluoride's attack on Si, or any bond of Si or Ge but Si–O, and nothing tested HfO₂, ZrO₂, a low-k film or any III–V compound but AlN. In our own tests, three new searches in place of the one, with an earlier and less thorough way of following them up, moved 102 barriers by 4 kJ/mol (6%) on average, 13 of them by over 10, and by at most 26. Converging and vibrating the structures again in a triple-zeta basis on every atom moved 21 smaller cases' barriers by 1.2 kJ/mol (1.4%) on average, and by at most 4. The forces leave out the grid's response. Adding it, on a finer grid, moved 34 structures' free energies by 0.3 kJ/mol on average (0.4% of a typical barrier), and by at most 3.", "separate_reactants": {"about": "The zero of every level is the cluster alone at 1 mol/L, and the etchant together with its waters at 1 mol/L, each in the continuum.", "cluster": {"centre": "Si3", "centre's_charge": 1.88, "centre's_neighbours": [{"atoms": "Si3–C2", "group": "C(C), which leaves", "length_ang": 1.821, "bond_order": 0.73, "charge": -0.52}, {"atoms": "Si3–O4", "group": "OH", "length_ang": 1.633, "bond_order": 0.76, "charge": -0.91, "hydrogen_bonds_accepted": 0, "angle_from_the_leaving_atom": 111}, {"atoms": "Si3–O5", "group": "OH", "length_ang": 1.633, "bond_order": 0.76, "charge": -0.91, "hydrogen_bonds_accepted": 0, "angle_from_the_leaving_atom": 111}, {"atoms": "Si3–O6", "group": "OH", "length_ang": 1.633, "bond_order": 0.76, "charge": -0.91, "hydrogen_bonds_accepted": 0, "angle_from_the_leaving_atom": 111}], "highest_filled_eV": -10.763, "lowest_empty_eV": 0.729}, "etchant_with_its_waters": {"molecules": "F⁻ + 3 H₂O", "highest_filled_eV": -11.043, "imaginary_modes_counted_as_real_per_cm": ["44i"]}}, "mechanism": "associative: the centre takes a new group, and the bond breaks afterwards", "lowest_path_found": [{"point": "the reactants' complex", "molecules": "SiC₂H₄O₃ + F⁻ + 3 H₂O", "free_energy_at_25_C_kJ_per_mol": {"ωB97M-V": 9.1, "PBE0-D3(BJ)": 3.7, "r²SCAN-D4": -0.1, "LC-ωPBE-D3(BJ)": 12.6, "CCSD(T)": 12.3, "ωB97M-V in C-PCM": 0.0}, "energy_without_thermal_terms_by_ωB97M-V_kJ_per_mol": -64.7, "centre": "Si3", "centre's_charge": 1.82, "centre's_neighbours": [{"atoms": "Si3–C2", "group": "C(C), which leaves", "length_ang": 1.831, "bond_order": 0.74, "charge": -0.49}, {"atoms": "Si3–O4", "group": "OH", "length_ang": 1.637, "bond_order": 0.76, "charge": -0.95, "hydrogen_bonds_accepted": 0, "angle_from_the_leaving_atom": 110}, {"atoms": "Si3–O5", "group": "OH", "length_ang": 1.629, "bond_order": 0.79, "charge": -0.96, "hydrogen_bonds_accepted": 0, "angle_from_the_leaving_atom": 107}, {"atoms": "Si3–O6", "group": "OH", "length_ang": 1.634, "bond_order": 0.77, "charge": -0.94, "hydrogen_bonds_accepted": 0, "angle_from_the_leaving_atom": 105}]}, {"point": "saddle 1", "what": "Between the two ends of its descents, Si3–F7 forms.", "unstable_mode_per_cm": "162i", "that_mode_mostly_changes": ["Si3–F7"], "free_energy_at_25_C_kJ_per_mol": {"ωB97M-V": 28.1, "PBE0-D3(BJ)": 36.5, "r²SCAN-D4": 27.1, "LC-ωPBE-D3(BJ)": 38.9, "CCSD(T)": 33.5, "ωB97M-V in C-PCM": 25.8}, "energy_without_thermal_terms_by_ωB97M-V_kJ_per_mol": -49.8, "centre": "Si3", "centre's_charge": 1.78, "centre's_neighbours": [{"atoms": "Si3–C2", "group": "C(C), which leaves", "length_ang": 1.868, "bond_order": 0.71, "charge": -0.45}, {"atoms": "Si3–O4", "group": "OH", "length_ang": 1.66, "bond_order": 0.72, "charge": -0.92, "hydrogen_bonds_accepted": 0, "angle_from_the_leaving_atom": 98}, {"atoms": "Si3–O5", "group": "OH", "length_ang": 1.66, "bond_order": 0.72, "charge": -0.92, "hydrogen_bonds_accepted": 0, "angle_from_the_leaving_atom": 97}, {"atoms": "Si3–O6", "group": "OH", "length_ang": 1.644, "bond_order": 0.76, "charge": -0.93, "hydrogen_bonds_accepted": 0, "angle_from_the_leaving_atom": 98}, {"atoms": "Si3–F7", "group": "F", "length_ang": 2.196, "bond_order": 0.21, "charge": -0.66, "hydrogen_bonds_accepted": 2, "angle_from_the_leaving_atom": 177}]}, {"point": "intermediate 1", "what": "an adduct", "molecules": "SiC₂H₄O₃F⁻ + 3 H₂O", "free_energy_at_25_C_kJ_per_mol": {"ωB97M-V": 11.8, "PBE0-D3(BJ)": 17.6, "r²SCAN-D4": 14.2, "LC-ωPBE-D3(BJ)": 20.0, "CCSD(T)": 13.4, "ωB97M-V in C-PCM": 9.6}, "energy_without_thermal_terms_by_ωB97M-V_kJ_per_mol": -67.0, "centre": "Si3", "centre's_charge": 1.81, "centre's_neighbours": [{"atoms": "Si3–C2", "group": "C(C), which leaves", "length_ang": 1.919, "bond_order": 0.64, "charge": -0.42}, {"atoms": "Si3–O4", "group": "OH", "length_ang": 1.693, "bond_order": 0.66, "charge": -0.89, "hydrogen_bonds_accepted": 1, "angle_from_the_leaving_atom": 91}, {"atoms": "Si3–O5", "group": "OH", "length_ang": 1.684, "bond_order": 0.69, "charge": -0.92, "hydrogen_bonds_accepted": 0, "angle_from_the_leaving_atom": 91}, {"atoms": "Si3–O6", "group": "OH", "length_ang": 1.695, "bond_order": 0.66, "charge": -0.88, "hydrogen_bonds_accepted": 1, "angle_from_the_leaving_atom": 91}, {"atoms": "Si3–F7", "group": "F", "length_ang": 1.764, "bond_order": 0.46, "charge": -0.67, "hydrogen_bonds_accepted": 0, "angle_from_the_leaving_atom": 180}], "imaginary_modes_counted_as_real_per_cm": ["30i"]}, {"point": "saddle 2", "what": "Between the two ends of its descents, Si3–C2 breaks.", "unstable_mode_per_cm": "158i", "that_mode_mostly_changes": ["C2–Si3"], "free_energy_at_25_C_kJ_per_mol": {"ωB97M-V": 47.2, "PBE0-D3(BJ)": 53.3, "r²SCAN-D4": 47.1, "LC-ωPBE-D3(BJ)": 64.2, "CCSD(T)": 53.5, "ωB97M-V in C-PCM": 45.0}, "energy_without_thermal_terms_by_ωB97M-V_kJ_per_mol": -25.9, "centre": "Si3", "centre's_charge": 1.93, "centre's_neighbours": [{"atoms": "Si3–C2", "group": "C(C), which leaves", "length_ang": 2.643, "bond_order": 0.2, "charge": -0.56}, {"atoms": "Si3–O4", "group": "OH", "length_ang": 1.648, "bond_order": 0.73, "charge": -0.92, "hydrogen_bonds_accepted": 0, "angle_from_the_leaving_atom": 81}, {"atoms": "Si3–O5", "group": "OH", "length_ang": 1.648, "bond_order": 0.73, "charge": -0.92, "hydrogen_bonds_accepted": 0, "angle_from_the_leaving_atom": 78}, {"atoms": "Si3–O6", "group": "OH", "length_ang": 1.63, "bond_order": 0.77, "charge": -0.94, "hydrogen_bonds_accepted": 0, "angle_from_the_leaving_atom": 87}, {"atoms": "Si3–F7", "group": "F", "length_ang": 1.638, "bond_order": 0.56, "charge": -0.62, "hydrogen_bonds_accepted": 0, "angle_from_the_leaving_atom": 174}]}, {"point": "intermediate 2", "what": "an intermediate with the bond broken and a new group on the centre", "molecules": "SiH₃O₃F + C₂H⁻ + 3 H₂O", "free_energy_at_25_C_kJ_per_mol": {"ωB97M-V": 22.7, "PBE0-D3(BJ)": 21.3, "r²SCAN-D4": 14.3, "LC-ωPBE-D3(BJ)": 36.9, "CCSD(T)": 26.2, "ωB97M-V in C-PCM": 15.9}, "energy_without_thermal_terms_by_ωB97M-V_kJ_per_mol": -41.1, "centre": "Si3", "centre's_charge": 1.98, "centre's_neighbours": [{"atoms": "Si3–C2", "group": "C(C), which leaves", "length_ang": 3.715, "bond_order": 0, "charge": -0.53}, {"atoms": "Si3–O4", "group": "OH", "length_ang": 1.626, "bond_order": 0.78, "charge": -0.95, "hydrogen_bonds_accepted": 0, "angle_from_the_leaving_atom": 96}, {"atoms": "Si3–O5", "group": "OH", "length_ang": 1.628, "bond_order": 0.76, "charge": -0.95, "hydrogen_bonds_accepted": 0, "angle_from_the_leaving_atom": 90}, {"atoms": "Si3–O6", "group": "OH", "length_ang": 1.613, "bond_order": 0.81, "charge": -0.97, "hydrogen_bonds_accepted": 0, "angle_from_the_leaving_atom": 41}, {"atoms": "Si3–F7", "group": "F", "length_ang": 1.619, "bond_order": 0.6, "charge": -0.6, "hydrogen_bonds_accepted": 0, "angle_from_the_leaving_atom": 146}]}, {"point": "saddle 3", "what": "Between the two ends of its descents, H13 moves from O5 to O9 and H17 moves from O9 to C2.", "unstable_mode_per_cm": "674i", "that_mode_mostly_changes": ["C2–H17", "O9–H17"], "free_energy_at_25_C_kJ_per_mol": {"ωB97M-V": 33.5, "PBE0-D3(BJ)": 30.7, "r²SCAN-D4": 20.0, "LC-ωPBE-D3(BJ)": 45.5, "CCSD(T)": 40.1, "ωB97M-V in C-PCM": 23.8}, "energy_without_thermal_terms_by_ωB97M-V_kJ_per_mol": -27.3, "centre": "Si3", "centre's_charge": 1.99, "centre's_neighbours": [{"atoms": "Si3–C2", "group": "C(C), which leaves", "length_ang": 3.786, "bond_order": 0, "charge": -0.45}, {"atoms": "Si3–O4", "group": "OH", "length_ang": 1.63, "bond_order": 0.76, "charge": -0.92, "hydrogen_bonds_accepted": 0, "angle_from_the_leaving_atom": 52}, {"atoms": "Si3–O5", "group": "OH", "length_ang": 1.625, "bond_order": 0.77, "charge": -0.94, "hydrogen_bonds_accepted": 1, "angle_from_the_leaving_atom": 70}, {"atoms": "Si3–O6", "group": "OH", "length_ang": 1.621, "bond_order": 0.79, "charge": -0.95, "hydrogen_bonds_accepted": 0, "angle_from_the_leaving_atom": 106}, {"atoms": "Si3–F7", "group": "F", "length_ang": 1.608, "bond_order": 0.62, "charge": -0.59, "hydrogen_bonds_accepted": 0, "angle_from_the_leaving_atom": 147}], "other_changing_bonds": [{"atoms": "C2–H17", "length_ang": 1.44, "bond_order": 0.43}, {"atoms": "O9–H13", "length_ang": 1.588, "bond_order": 0.17}, {"atoms": "O9–H17", "length_ang": 1.174, "bond_order": 0.45}]}, {"point": "the products' complex", "molecules": "SiH₂O₃F⁻ + C₂H₂ + 3 H₂O", "free_energy_at_25_C_kJ_per_mol": {"ωB97M-V": -30.8, "PBE0-D3(BJ)": -25.4, "r²SCAN-D4": -34.7, "LC-ωPBE-D3(BJ)": -22.4, "CCSD(T)": -30.8, "ωB97M-V in C-PCM": -34.6}, "energy_without_thermal_terms_by_ωB97M-V_kJ_per_mol": -94.9, "centre": "Si3", "centre's_charge": 1.93, "centre's_neighbours": [{"atoms": "Si3–C2", "group": "CH(C), which leaves", "length_ang": 3.918, "bond_order": 0, "charge": -0.24}, {"atoms": "Si3–O4", "group": "OH", "length_ang": 1.636, "bond_order": 0.75, "charge": -0.95, "hydrogen_bonds_accepted": 0}, {"atoms": "Si3–O5", "group": "O", "length_ang": 1.577, "bond_order": 0.97, "charge": -1.09, "hydrogen_bonds_accepted": 3}, {"atoms": "Si3–O6", "group": "OH", "length_ang": 1.653, "bond_order": 0.71, "charge": -0.93, "hydrogen_bonds_accepted": 0}, {"atoms": "Si3–F7", "group": "F", "length_ang": 1.638, "bond_order": 0.58, "charge": -0.61, "hydrogen_bonds_accepted": 0}]}], "barrier": {"at_25_C_kJ_per_mol": {"ωB97M-V": 47.2, "PBE0-D3(BJ)": 53.3, "r²SCAN-D4": 47.1, "LC-ωPBE-D3(BJ)": 64.2, "CCSD(T)": 53.5, "ωB97M-V in C-PCM": 45.0}, "range_over_the_methods_kJ_per_mol": 19.2, "that_range_as_percent_of_ωB97M-V's_barrier": 41, "by_ωB97M-V_it_runs": "from the separate reactants to saddle 2", "its_parts_by_ωB97M-V_kJ_per_mol": {"energy_in_a_vacuum": -108.2, "the_continuum": 82.3, "zero_point_energy": 13.5, "thermal_enthalpy": -4.5, "minus_T_times_entropy": 64.2}, "the_same_rise_by_the_structures'_B3LYP-D4_kJ_per_mol": 86.5}, "rates": [{"celsius": 25, "barrier_by_ωB97M-V_kJ_per_mol": 47.2, "log10_of_the_rate_per_second_with_1_mol_per_L_of_etchant": {"ωB97M-V": 4.5, "PBE0-D3(BJ)": 3.5, "r²SCAN-D4": 4.5, "LC-ωPBE-D3(BJ)": 1.6, "CCSD(T)": 3.4, "ωB97M-V in C-PCM": 4.9}, "log10_of_the_dilute_rate_constant_from_the_separate_reactants_by_ωB97M-V_L_per_mol_s": 4.5}, {"celsius": 80, "barrier_by_ωB97M-V_kJ_per_mol": 58.8, "log10_of_the_rate_per_second_with_1_mol_per_L_of_etchant": {"ωB97M-V": 4.2, "PBE0-D3(BJ)": 3.3, "r²SCAN-D4": 4.2, "LC-ωPBE-D3(BJ)": 1.7, "CCSD(T)": 3.2, "ωB97M-V in C-PCM": 4.5}}], "another_path": {"mechanism": "associative: the centre takes a new group, and the bond breaks afterwards", "points": ["the reactants' complex", "saddle 1", "intermediate 1", {"point": "saddle 4", "what": "Between the two ends of its descents, Si3–C2 breaks and H14 moves from O6 to C2.", "unstable_mode_per_cm": "158i", "that_mode_mostly_changes": ["C2–Si3", "C2–H14"], "free_energy_at_25_C_kJ_per_mol": {"ωB97M-V": 52.7, "PBE0-D3(BJ)": 58.7, "r²SCAN-D4": 54.3, "LC-ωPBE-D3(BJ)": 71.2, "CCSD(T)": 58.0, "ωB97M-V in C-PCM": 44.3}, "energy_without_thermal_terms_by_ωB97M-V_kJ_per_mol": -20.8, "centre": "Si3", "centre's_charge": 1.95, "centre's_neighbours": [{"atoms": "Si3–C2", "group": "C(C), which leaves", "length_ang": 2.753, "bond_order": 0.16, "charge": -0.57}, {"atoms": "Si3–O4", "group": "OH", "length_ang": 1.642, "bond_order": 0.74, "charge": -0.92, "hydrogen_bonds_accepted": 0, "angle_from_the_leaving_atom": 77}, {"atoms": "Si3–O5", "group": "OH", "length_ang": 1.623, "bond_order": 0.79, "charge": -0.94, "hydrogen_bonds_accepted": 0, "angle_from_the_leaving_atom": 87}, {"atoms": "Si3–O6", "group": "OH", "length_ang": 1.653, "bond_order": 0.7, "charge": -0.9, "hydrogen_bonds_accepted": 1, "angle_from_the_leaving_atom": 75}, {"atoms": "Si3–F7", "group": "F", "length_ang": 1.628, "bond_order": 0.58, "charge": -0.61, "hydrogen_bonds_accepted": 0, "angle_from_the_leaving_atom": 172}], "other_changing_bonds": [{"atoms": "C2–H14", "length_ang": 2.101, "bond_order": 0.06}]}, "the products' complex"], "barrier_at_25_C_kJ_per_mol": {"ωB97M-V": 52.7, "PBE0-D3(BJ)": 58.7, "r²SCAN-D4": 54.4, "LC-ωPBE-D3(BJ)": 71.2, "CCSD(T)": 58.0, "ωB97M-V in C-PCM": 44.3}}, "net_reaction": {"about": "That bond's reaction with the neutral reagent, between separate molecules in the continuum with no explicit water, each at 1 mol/L but for water, which is pure. Against eight measured equilibria, ωB97M-V's net reactions are 28 kJ/mol (109%) too favourable for the four in which HF replaces a borate's OH, and 6 (47%) off on average for the rest. Against the NBS tables (Wagman et al., J. Phys. Chem. Ref. Data 11, Suppl. 2, 1982), ωB97M-V in SMD hydrates a lone HF 14 kJ/mol (43%) too weakly, and a water 4 kJ/mol (16%) too strongly, which by itself makes the side with HF too high.", "smiles": "C#C[Si](O)(O)O + F >> C#C + O[Si](O)(O)F", "free_energy_at_25_C_kJ_per_mol": {"ωB97M-V": -103.0, "PBE0-D3(BJ)": -93.7, "r²SCAN-D4": -102.7, "LC-ωPBE-D3(BJ)": -99.8, "CCSD(T)": -102.0, "ωB97M-V in C-PCM": -104.7}, "energy_without_thermal_terms_by_ωB97M-V_kJ_per_mol": -102.6}, "starts_in_the_search": 8185, "doubts": ["Some of these results are doubtful; see the notes after them."], "series": ["Si(OH)₃ bound to an organic group, in which what changes is the group that leaves", "Si(OH)₃–C≡CH with each etchant"], "structures_ang": {"the separate cluster": ["C 1.731 1.353 0.964", "C 0.851 0.666 0.475", "Si -0.462 -0.362 -0.255", "O -1.790 0.532 -0.579", "O 0.041 -1.044 -1.651", "O -0.898 -1.560 0.766", "H 2.510 1.961 1.398", "H -1.710 1.332 -1.121", "H 0.880 -1.531 -1.673", "H -1.154 -1.346 1.676"], "the reactants' complex": ["C -0.732 -3.501 2.628", "C -0.396 -2.566 1.920", "Si 0.077 -1.146 0.866", "O -0.621 0.230 1.415", "O -0.406 -1.493 -0.650", "O 1.698 -1.027 1.032", "F -1.059 0.418 -2.175", "O 2.787 1.122 -0.146", "O -2.406 1.417 -0.211", "O 1.122 1.806 -2.178", "H -1.028 -4.328 3.254", "H -1.343 0.657 0.877", "H -0.655 -0.747 -1.285", "H 2.802 1.867 0.473", "H 2.165 1.401 -0.871", "H 0.263 1.294 -2.183", "H -3.291 1.021 -0.197", "H -1.972 1.069 -1.041", "H 2.132 -0.232 0.613", "H 0.863 2.739 -2.141"], "saddle 1": ["C 3.950 1.343 1.494", "C 2.960 0.901 0.935", "Si 1.442 0.224 0.081", "O 1.919 -1.365 0.013", "O 1.550 1.134 -1.304", "O 0.330 0.656 1.211", "F -0.263 -0.610 -1.024", "O -2.267 1.034 -1.477", "O -2.439 0.208 1.217", "O -1.710 -2.353 0.308", "H 4.825 1.735 1.988", "H 1.276 -1.927 -0.447", "H 0.859 0.914 -1.948", "H -0.626 0.444 1.113", "H -1.474 0.444 -1.390", "H -1.907 1.929 -1.560", "H -2.376 -0.752 1.019", "H -2.578 0.611 0.333", "H -1.150 -1.770 -0.268", "H -2.319 -2.801 -0.296"], "intermediate 1": ["C 1.144 -1.636 1.444", "C 0.910 -0.471 1.155", "Si 0.594 1.380 0.762", "O -0.990 1.269 1.348", "O 1.853 1.829 1.786", "O 0.892 1.120 -0.886", "F 0.306 3.082 0.401", "O -1.134 -2.461 -0.835", "O 0.385 -0.960 -2.555", "O -2.841 -0.382 0.011", "H 1.362 -2.659 1.706", "H -1.456 2.119 1.333", "H 1.985 2.788 1.829", "H 0.817 1.927 -1.419", "H -0.579 -2.400 -0.039", "H -0.598 -1.981 -1.514", "H 0.616 -0.223 -1.934", "H 1.230 -1.385 -2.767", "H -2.193 0.179 0.490", "H -2.303 -1.135 -0.319"], "saddle 2": ["C 1.254 -2.180 -0.002", "C 0.974 -1.042 -0.399", "Si 1.534 1.535 -0.565", "O 1.054 1.287 -2.122", "O 2.978 0.905 -0.084", "O 0.390 1.766 0.573", "F 2.017 3.090 -0.751", "O -1.775 -0.575 -1.302", "O -0.452 -0.304 2.140", "O -3.031 -0.582 1.136", "H 1.498 -3.177 0.332", "H 0.788 0.364 -2.262", "H 2.921 -0.058 0.048", "H 0.067 1.007 1.123", "H -1.794 0.296 -1.728", "H -0.833 -0.692 -1.018", "H 0.023 -0.919 1.542", "H -1.400 -0.408 1.886", "H -3.547 0.233 1.237", "H -2.666 -0.543 0.216"], "intermediate 2": ["C -2.608 1.627 -0.160", "C -1.607 1.014 -0.547", "Si 2.017 0.427 0.021", "O 1.842 -0.950 0.869", "O 2.055 1.691 1.046", "O 0.979 0.562 -1.207", "F 3.491 0.431 -0.647", "O -1.625 -1.821 -1.249", "O 0.646 -3.006 -0.337", "O -0.395 2.174 2.064", "H -3.489 2.158 0.166", "H 1.428 -1.736 0.411", "H 1.189 1.912 1.484", "H -0.036 0.690 -0.972", "H -1.573 -0.852 -1.036", "H -1.707 -1.854 -2.214", "H -0.178 -2.603 -0.719", "H 1.154 -3.317 -1.101", "H -0.595 1.570 2.796", "H -0.986 1.883 1.330"], "saddle 3": ["C -2.386 1.800 -0.526", "C -1.968 0.787 0.038", "Si 1.657 0.237 -0.908", "O 0.594 1.263 -1.597", "O 1.479 0.141 0.705", "O 1.711 -1.211 -1.636", "F 3.092 0.906 -1.186", "O 0.108 2.469 1.751", "O -0.695 -1.181 1.181", "O -0.025 -2.992 -0.660", "H -2.775 2.679 -1.016", "H -0.313 1.301 -1.214", "H 0.684 -0.411 1.022", "H 1.092 -1.928 -1.315", "H -0.689 2.244 1.233", "H 0.728 1.756 1.502", "H -1.340 -0.326 0.701", "H -1.021 -1.342 2.079", "H -0.345 -2.435 0.104", "H 0.411 -3.758 -0.256"], "the products' complex": ["C -1.592 -0.163 2.888", "C -0.833 -0.166 1.942", "Si 0.891 1.179 -1.310", "O -0.673 1.574 -1.584", "O 1.151 -0.190 -0.572", "O 1.512 2.523 -0.574", "F 1.596 1.168 -2.788", "O -0.476 -2.219 -0.883", "O 2.735 -0.323 1.556", "O -2.488 -0.394 -1.110", "H -2.264 -0.162 3.730", "H -1.361 0.879 -1.411", "H -0.157 -0.166 1.094", "H 2.436 2.481 -0.288", "H 0.200 -1.475 -0.794", "H -0.267 -2.659 -1.720", "H 2.136 -0.263 0.756", "H 2.142 -0.205 2.312", "H -2.845 -0.277 -0.216", "H -1.843 -1.143 -1.026"], "saddle 4": ["C 0.351 2.901 0.777", "C -0.192 1.810 0.993", "Si -1.037 -0.738 1.606", "O -1.517 0.123 2.920", "O 0.520 -1.191 1.530", "O -1.767 -0.387 0.166", "F -1.753 -2.159 1.949", "O -0.825 -1.851 -2.003", "O 2.219 0.308 0.092", "O 1.593 -0.623 -2.425", "H 0.817 3.858 0.597", "H -1.224 1.047 2.816", "H 1.176 -0.640 1.021", "H -1.490 0.530 -0.052", "H -1.454 -1.791 -2.738", "H -1.243 -1.351 -1.265", "H 1.637 1.087 0.240", "H 2.019 0.017 -0.832", "H 0.703 -1.044 -2.328", "H 1.465 0.094 -3.064"]}, "notes_on_the_results": {"doubts": ["The structures' own method gives a barrier 39 kJ/mol higher, so ωB97M-V's own saddle may lie elsewhere."]}, "run_times": ["search by a learned potential (OrbMol-v2) plus a model of solvation, 2 runs (10 to 20 atoms): 170 to 1,003 s each on 16 vCPUs (Intel Xeon).", "convergence of saddles, with the descents to their ends, by B3LYP-D4 in C-PCM water, in PySCF, 4 runs (20 atoms): 431 to 540 s each on 8 vCPUs (AMD EPYC, Intel Xeon).", "relaxation of the lowest candidates by B3LYP-D4 in C-PCM water, in PySCF, 5 runs (20 atoms): 63 to 330 s each on 8 vCPUs (AMD EPYC, Intel Xeon).", "vibrations by B3LYP-D4 in C-PCM water, in PySCF, 8 runs (20 atoms): 308 to 517 s each on 16 vCPUs (AMD EPYC, Intel Xeon).", "search by a learned potential (OrbMol-v2) plus a model of solvation, 4 runs (2 to 10 atoms): 11 to 142 s each on 4 vCPUs (AMD EPYC).", "relaxation of the lowest candidates by B3LYP-D4 in C-PCM water, in PySCF, 5 runs (2 to 10 atoms): 12 to 149 s each on 4 vCPUs (AMD EPYC, Intel Xeon).", "vibrations by B3LYP-D4 in C-PCM water, in PySCF, 5 runs (2 to 10 atoms): 7 to 124 s each on 4 vCPUs (AMD EPYC, Intel Xeon).", "def2-TZVPD single points in PySCF, in four functionals in SMD water, and in ωB97M-V also in C-PCM and a vacuum, 13 runs (2 to 20 atoms): 11 to 694 s each on 4 vCPUs (AMD EPYC, Intel Xeon)."]}